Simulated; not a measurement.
{"formula": "PrTmS3", "space_group": "P2_1/m", "property": "elastic stiffness", "method": {"name": "r²SCAN, from the stresses under strains of about 1% with the atoms relaxed, at 0 K", "program": "our DFT code", "known_error": "In our tests of r²SCAN on semiconductors and insulators without moments, the bulk modulus was typically 6% from the measured one (167 crystals), and the shear modulus 4%, mostly too high (57)."}, "notes": ["The constants are the independent ones, in Voigt's notation, with x along a and y in the plane of a and b.", "The first three moduli are a polycrystal's, as Hill's means of Reuss's and Voigt's bounds, and they give the sound speeds and the Debye temperature. The hydrostatic bulk modulus is a single crystal's, in the limit of zero pressure. The minimum conductivity is Cahill's estimate of what vibrations alone would carry in the same solid fully disordered, at high temperature, and isn't the crystal's.", "An elastically stable crystal can still have unstable vibrations.", "With 4f held in the core, any softening from those electrons' order or their response to a strain is left out. In our tests on 19 such crystals of trivalent lanthanides, eight of them elements, the bulk modulus was typically 4% from the measured one.", "The remaining notes are on the crystal's structure and ground state.", "A real form can lie above another if it is made at high pressure or temperature. DFT can also misrank two forms, as r²SCAN puts rutile above anatase, and hcp Co above bcc.", "Pr and Tm are calculated as trivalent, with their 4f electrons held in the core, so those moments and levels are left out. Their PAW files are pslibrary's, regenerated with an added f projector that was set by agreement with VASP.", "Tm's empty 4f level may really lie below the conduction band, and narrow the gap."], "values": {"bulk_modulus_GPa": 82.7, "shear_modulus_GPa": 41.0, "young_modulus_GPa": 106, "poisson_ratio": 0.29, "elastically_stable": true, "elastic_constants_GPa": {"C11": 133, "C12": 51.9, "C13": 55.8, "C22": 157, "C23": 55.2, "C33": 133, "C44": 49.5, "C55": 32.9, "C66": 39.2, "C15": -5.5, "C25": -4.4, "C35": -0.7, "C46": -3.1}, "density_g_per_cm3": 5.86, "hydrostatic_bulk_modulus_GPa": 82.3, "bulk_modulus_bounds_GPa": [82.3, 83.1], "shear_modulus_bounds_GPa": [40.4, 41.6], "universal_anisotropy_index": 0.16, "bulk_over_shear_modulus": 2.02, "young_moduli_along_x_y_z_GPa": [102, 126, 101], "linear_compressibilities_along_x_y_z_per_TPa": [4.47, 3.45, 4.22], "longitudinal_sound_speed_km_per_s": 4.84, "transverse_sound_speed_km_per_s": 2.64, "mean_sound_speed_km_per_s": 2.95, "debye_temperature_K": 309, "minimum_lattice_thermal_conductivity_W_per_m_K": 0.7}, "structure": {"cell": {"a": 11.027, "b": 3.96, "c": 21.493, "beta": 101.4}, "sites": [["Pr", "2e", 0.0895, 0.25, 0.3641], ["Pr", "2e", 0.2015, 0.25, 0.0367], ["Pr", "2e", 0.3079, 0.25, 0.2335], ["Pr", "2e", 0.6963, 0.25, 0.2658], ["Tm", "2e", 0.0298, 0.25, 0.8509], ["Tm", "2e", 0.1814, 0.25, 0.5459], ["Tm", "2e", 0.4467, 0.25, 0.9166], ["Tm", "2e", 0.5223, 0.25, 0.5871], ["S", "2e", 0.0357, 0.25, 0.2289], ["S", "2e", 0.1264, 0.25, 0.6624], ["S", "2e", 0.254, 0.25, 0.8247], ["S", "2e", 0.3647, 0.25, 0.4646], ["S", "2e", 0.4549, 0.25, 0.1345], ["S", "2e", 0.4945, 0.25, 0.7192], ["S", "2e", 0.6422, 0.25, 0.014], ["S", "2e", 0.6572, 0.25, 0.4017], ["S", "2e", 0.7475, 0.25, 0.6725], ["S", "2e", 0.7961, 0.25, 0.8649], ["S", "2e", 0.9147, 0.25, 0.5358], ["S", "2e", 0.9419, 0.25, 0.0563]], "relaxed_in": "r²SCAN", "starting_structure": "a calculated one from the Materials Project"}, "ground_state": {"method": "r²SCAN", "program": "our DFT code", "energy_above_hull_meV_per_atom": 8, "magnetic_order_without_4f_moments": "none"}, "notes_on_the_results": {"notes": ["The remaining notes are on the crystal's structure and ground state.", "The crystal lies 8 meV per atom above another structure of this formula, one built by analogy with a form of PrLuS₃, in space group Cmcm.", "At its size, the gap in r²SCAN is typically 20 to 40% too narrow, by our tests, and can be under half the real one."]}, "run_times": {"this_property": ["Our DFT code, r²SCAN relaxation in a fixed cell for the elastic constants, 9 runs (40 atoms, 72 k-points): from 1.7 min (4 steps) to 6.1 min (6 steps) on 16 vCPUs (Intel Xeon), summing to 32 min."]}}